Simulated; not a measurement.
{"formula": "Zr3Te", "space_group": "I-4", "property": "surface energy and work function", "of": {"face": "(1 0 1)", "terminations": ["Zr, with Zr at 0.21 Å and Zr at 0.55 Å beneath it as cut", "Te, with Te at 0.33 Å and Zr at 0.52 Å beneath it as cut"]}, "method": {"name": "r²SCAN on a slab", "program": "dft", "known_error": "In our r²SCAN tests, work functions were 0.2 eV too low on average and up to 0.7 (37 faces of 16 crystals), and five elements' mean surface energies within 21% of measurement; compounds' are untested."}, "notes": ["The surface stress is rough: in our test on one face of a metal, it went from 0.8 to 1.9 N/m with the mesh and the thickness.", "The cut breaks 20.7 Zr–Te (2.90 to 3.11 Å) and 17.9 Zr–Zr (3.25 to 3.58 Å) bonds per nm², for the two new faces together.", "The slab's two sides differ, so its energy and stress are their means, and any pair of numbers is in the order of the terminations.", "The slab is bare and stoichiometric. A learned potential (PET-OMat) chose its cut and starting positions, from which r²SCAN relaxed it, with its middle held. A reconstruction may have been missed, and no other thickness was tried.", "The values leave out spin–orbit coupling."], "structure": {"cell": {"a": 11.392, "c": 5.664}, "sites": [["Zr", "8g", 0.0195, 0.1414, 0.2276], ["Zr", "8g", 0.0823, 0.6032, 0.0386], ["Zr", "8g", 0.1856, 0.7171, 0.4871], ["Te", "8g", 0.0329, 0.2113, 0.7264]], "relaxed_in": "r²SCAN", "starting_structure": "a calculated one from the Materials Project", "slab": {"atoms": 48, "thickness_A": 15.2, "surface_cell": {"a": 8.54, "b": 8.54, "gamma": 83.7}}}, "values": {"mean_surface_energy_J_per_m2": 1.28, "work_function_eV": [3.3, 3.79], "mean_tensile_surface_stress_averaged_over_directions_N_per_m": 2.0, "outer_atoms_move_out_from_slab_middle_A": [{"Zr": -0.2}, {"Te": -0.02}]}, "ground_state": {"method": "r²SCAN", "program": "dft", "energy_above_hull_meV_per_atom": 0, "magnetic_order": "none"}, "notes_on_the_results": {"notes": ["Another cut of this face gives 1.27 J/m², as the mean of its two sides."]}, "run_times": {"this_property": ["The learned potential PET-OMat, first guess at the structure, which DFT may not use (16 atoms): 11 s on 4 vCPUs (Intel Xeon).", "The learned potential PET-OMat, screening and relaxations of candidate slabs, 3 runs (at most 112 atoms): from 80 s (1 face) to 3.4 min (15 faces) on 16 vCPUs (AMD EPYC), summing to 6.4 min.", "r²SCAN relaxation in a fixed cell, 4 runs (cell with vacuum): from 4.8 min (32 atoms, 28 k-points, 6 steps) to 16 min (48 atoms, 25 k-points, 7 steps) on 16 vCPUs (AMD EPYC), summing to 47 min.", "r²SCAN single point, 7 runs: from 64 s (32 atoms, 50 k-points, cell with vacuum) to 4.0 min (48 atoms, 49 k-points, cell with vacuum) on 16 vCPUs (AMD EPYC), summing to 21 min.", "Together these used 20 vCPU-hours.", "These runs were for 4 cuts of its faces together."]}}